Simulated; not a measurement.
{"fragment": "O", "formula": "O", "covered_by": "PF3*, 3 in the cell, or 3.0 a nm²", "face": "Rh(111)", "about": "Part of a network of reactions for the thermal atomic layer deposition of Rh on itself. The slab was cut from the crystal at rev-vdW-DF2's lattice (a = 3.811 Å), and is 6.6 Å thick, with its lowest 50% of atoms held. In rev-vdW-DF2's tests of this slab with Cl, CO and an adatom, a finer k-mesh than the energies' moved an energy of adsorption by up to 0.01 eV (0.6%), a wider cell (where the site was the same) by 0.04 eV (2.1%), and more held layers by 0.06 eV (3.0%), where the percentages are of those energies' mean size. The clean slab has no moment in rev-vdW-DF2, but r²SCAN+rVV10 has a magnetic state that is 3 meV an atom lower, which isn't used.", "method": "Plane-wave PAW DFT in our DFT code. rev-vdW-DF2 made the structures and vibrations, from starts that learned potentials proposed, and r²SCAN+rVV10, optB88-vdW and RPBE are single points on those structures. optB88-vdW is close kin to rev-vdW-DF2, so their agreement shows little. RPBE has no dispersion, so it binds large fragments too weakly, to the slab and to each other. A star marks what is adsorbed. Energies are electronic, with no zero-point energy unless they say so. PET-MAD ran with D3 dispersion. The slab is Rh64, with its lowest 32 atoms held, in a cell of 1.01 nm² by 22.5 Å, with a dipole correction. Its k-mesh is 2×2 shifted for structures and 3×3 shifted for energies, which are extrapolated from a Gaussian smearing of 0.2 eV. Each energy had a search for lower electronic states. rev-vdW-DF2's also tested for a magnet, and the other methods have spin only where it found one. In a bond or a structure the slab's atoms are marked (s) and the layer's (l), and z is from the slab's highest atom under the layer alone. Atoms count as bonded within 1.22 times the sum of their covalent radii plus 0.1 Å, and hollows of different stacking aren't told apart. Wavenumbers are with the slab held still, so by the reduced mass the stretch of a bond to one of its atoms is too low, by up to about half where that atom is much the lighter. The layer is held still too, so the stretch of a heavy atom's bond to one of its light atoms can be several times too low. The layer's copies are spectators, and whatever the equation names is added to them. Every structure has that same count, which stay whole on the slab but are arranged anew, and its energy is taken against the layer alone, as its own search arranged it, which needn't be the lowest way. What is added can squeeze the spectators into the rest of a small cell, which can cost more than on a wide face at this coverage. Only a metal atom that is added, bare or in a complex, may bond to spectators, and not if one of its ligands is their like. Any other bond to one counts as another species, and so as another step. Whether such a layer would form, or last at a process's temperature, isn't tested here.", "the_layer_alone_in_rev-vdW-DF2": {"copies_by_their_bonds": {"P to 1 Rh": 3}}, "known_errors": ["Against 9 binding energies of H, O and small molecules on Ru, Rh and Ir, derived from measurements, the mean absolute error was 0.33 eV (29% of the mean size) in rev-vdW-DF2, 0.49 (43%) in r²SCAN+rVV10, 0.33 (29%) in optB88-vdW and 0.29 (25%) in RPBE. In rev-vdW-DF2, all of them were too strong. RPBE's error is mostly that of NH₃ and two alkanes, which it binds too weakly or not at all. In rev-vdW-DF2, 7 differences between them of over 0.2 eV (0.61 on average) were 25% off, and 100% had the right sign. So rev-vdW-DF2 missed our pass mark (0.2 eV and 25%, with differences under 50% off and 85% right in sign). Trends between faces are barely tested. No measured case had a halogen, a precursor or a large ligand, or was on Mo or a compound.", "That check is of clean faces. Among spectators only two values were checked, water's binding among O on Ru and CO's barrier to burning among O on Rh (with 0.44 of a layer, against the measured 0.5), and the mean absolute error was 0.18 eV (20% of the mean size) in rev-vdW-DF2, 0.33 (37%) in r²SCAN+rVV10, 0.18 (21%) in optB88-vdW and 0.27 (30%) in RPBE. These are too few for a pass.", "A lower arrangement may exist. A fragment that is no step's reactant has seldom had such a start.", "Of 161 random states and tops on covered faces, a search twice as long from another seed found one lower by over 0.1 eV for 29 (18%), by 1.12 eV at most, and only a higher one for 25. It found one for 1 of the 2 that had none.", "In 14 random cases with no spin in the narrower cells, VASP's r²SCAN+rVV10 gave the saddles' heights over their two ends within 0.008 eV of this program's on average (1.0% of their mean size), and 0.04 eV at worst."], "search": "The learned potential PET-MAD relaxed 72 starts, and then 32 changes to the lowest. Some were set aside, as it bonded to a spectator (8 starts). Another learned potential relaxed the lowest again. DFT relaxed 5 of the proposed structures.", "reaction": "H2O(g) → O* + H2(g)", "its_energy_eV": {"covered": {"rev-vdW-DF2": 0.27, "r²SCAN+rVV10": 0.22, "optB88-vdW": 0.21, "RPBE": 0.7, "range": "0.49 eV, 140% of their mean size (0.06 eV without RPBE)", "signs": "agree"}, "clean": {"rev-vdW-DF2": 0.21, "r²SCAN+rVV10": 0.17, "optB88-vdW": 0.16, "RPBE": 0.61}}, "rise_from_the_clean_face_eV": {"rev-vdW-DF2": 0.05, "r²SCAN+rVV10": 0.06, "optB88-vdW": 0.05, "RPBE": 0.09, "range": "0.04 eV, of values near zero (0.01 eV without RPBE)", "signs": "agree"}, "in_rev-vdW-DF2": {"bonded": "O to 3 Rh", "bonded_on_the_clean_face": "O to 3 Rh", "bonds_to_the_slab_Å": {"O1–Rh(s)": [1.98, 1.99, 2.0]}, "bader_charge_e": -0.73, "work_function_eV": {"the_layer_alone": 5.61, "with_it": 5.67}, "wavenumbers_cm-1": "337 353 493", "to_the_nearest_spectators_Å": ["O1–F(l) 3.42", "O1–P(l) 4.25", "O1–F(l) 4.64"], "structure_Å": "O1 0.00 0.00 1.14; Rh(s) 0.02 -1.57 -0.11; Rh(s) -1.35 0.78 -0.09; Rh(s) 1.36 0.77 -0.10; F(l) -0.76 -2.79 2.96; P(l) -4.06 0.75 2.13; F(l) -0.72 4.22 2.92"}, "run_times": ["a search for a fragment's layers with the learned potential PET-MAD (96 atoms): 1,648 s on 16 vCPUs (AMD EPYC).", "anneals by molecular dynamics, and relaxations with a learned potential, and not DFT (76 atoms): 96 s on one shared H100.", "relaxations with a learned potential, and not DFT, 2 runs (76 to 77 atoms): 1 to 2 s each on one shared H100.", "rev-vdW-DF2 relaxation of a slab in our DFT code, 9 runs (76 to 77 atoms): 60 to 239 s each on 16 vCPUs (AMD EPYC, Intel Xeon).", "rev-vdW-DF2 single point on a slab in our DFT code, with a search for lower electronic states, 3 runs (76 to 77 atoms): 48 to 403 s each on 16 vCPUs (AMD EPYC, Intel Xeon).", "a search for a fragment's poses with the learned potential PET-MAD (65 atoms): 32 s on 16 vCPUs (AMD EPYC).", "a search for a fragment's poses among spectators with the learned potential PET-MAD (77 atoms): 251 s on 16 vCPUs (Intel Xeon).", "r²SCAN+rVV10 single point on a slab in our DFT code, with a search for lower electronic states, 2 runs (76 to 77 atoms): 117 to 204 s each on 16 vCPUs (AMD EPYC, Intel Xeon).", "optB88-vdW single point on a slab in our DFT code, with a search for lower electronic states, 2 runs (76 to 77 atoms): 39 to 151 s each on 16 vCPUs (AMD EPYC, Intel Xeon).", "RPBE single point on a slab in our DFT code, with a search for lower electronic states, 2 runs (76 to 77 atoms): 44 to 66 s each on 16 vCPUs (AMD EPYC, Intel Xeon).", "rev-vdW-DF2 force constants of an adsorbate by finite differences in our DFT code (77 atoms): 140 s on 16 vCPUs (Intel Xeon)."]}